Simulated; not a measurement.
{"formula": "Ca2AgZn2", "space_group": "C2/c", "property": "plasma frequency and Fermi velocity", "method": {"name": "r²SCAN", "program": "The DFT code and BoltzTraP2 26.3.1", "known_error": "In our tests on 28 metals, its plasma frequencies missed the measured ones by 13% in the median and were mostly too high, most of all in the magnets Fe and FeSn, at 1.7 and 2.6 times the measured."}, "notes": ["BoltzTraP2 interpolated the bands from 5025 irreducible k-points. The sums over the Fermi surface are at 300 K, without spin–orbit coupling. The plasma frequency is Drude's, unscreened. All electrons are taken to have one mean free path λ, which isn't calculated. Correlations that make electrons heavier are left out."], "structure": {"cell": {"a": 9.848, "b": 5.841, "c": 8.211, "beta": 102.74}, "sites": [["Ca", "8f", 0.1489, 0.1331, 0.15], ["Ag", "4e", 0, 0.6372, 0.25], ["Zn", "8f", 0.1352, 0.3644, 0.5014]], "relaxed_in": "r²SCAN", "starting_structure": "a calculated one from the Alexandria database"}, "values": {"plasma_frequency_eV": 4.19, "rms_fermi_velocity_1e5_m_per_s": 4.83, "resistivity_times_mean_free_path_1e-16_ohm_m2": 15.0, "lowest_plasma_frequency_eV": 3.81, "highest_plasma_frequency_eV": 4.54, "resistivity_times_mean_free_path_along_best_axis_1e-16_ohm_m2": 12.9, "resistivity_times_mean_free_path_along_worst_axis_1e-16_ohm_m2": 17.6}, "ground_state": {"method": "r²SCAN", "program": "dft", "energy_above_hull_meV_per_atom": 45, "magnetic_order": "none"}, "notes_on_the_results": {"notes": ["The plasma frequency is 4.54 eV at 15° from a, 4.19 at 15° from the normal to the ab plane and 3.81 along b, with a root mean square of 4.19. On their own k-mesh, these sums have 0.66 states per eV and atom at the Fermi level.", "The resistivity times λ is 12.9 × 10⁻¹⁶ Ω m² along a, 15.3 normal to the ab plane and 17.6 along b, with a harmonic mean of 15.0."]}, "run_times": {"this_property": ["r²SCAN single point with band energies, 11 runs (10 atoms, 196 k-points): from 11 s (bands at 93 k-points) to 55 s (bands at 1,800 k-points) on 16 vCPUs (AMD EPYC), summing to 5.2 min.", "BoltzTraP2, band interpolation and Boltzmann transport, 4 runs (10 atoms, 6 bands): from 3 s (93 irreducible k-points) to 13 s (1,800 irreducible k-points) on 4 vCPUs (AMD EPYC), summing to 26 s.", "BoltzTraP2, band interpolation and Boltzmann transport (10 atoms, 6 bands, 5,025 irreducible k-points): 62 s on 32 vCPUs (Intel Xeon).", "Together these used 2.0 vCPU-hours."]}}